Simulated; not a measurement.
{"formula": "KInSi2O6", "space_group": "C2/c", "property": "refractive index and optical absorption", "method": {"name": "r²SCAN by independent particles, moved to HSE06's gap, without excitons, local fields, phonons or spin–orbit coupling", "program": "dft", "known_error": "In our tests on 54 crystals with direct gaps over 1.2 eV, it missed the refractive index measured below the gap by 3% on average, while Abbe numbers were about a quarter too high, and absorption near the edge was often only half the measured."}, "notes": ["The remaining notes are on the crystal's structure and ground state.", "The gap in r²SCAN is typically 20 to 30% too narrow, by our tests."], "structure": {"cell": {"a": 9.99, "b": 9.439, "c": 5.391, "beta": 103.97}, "sites": [["K", "4e", 0, 0.1871, 0.25], ["In", "4e", 0, 0.6081, 0.25], ["Si", "8f", 0.2152, 0.0848, 0.7877], ["O", "8f", 0.1167, 0.4286, 0.1378], ["O", "8f", 0.1511, 0.2391, 0.7244], ["O", "8f", 0.1605, 0.0123, 0.0249]], "relaxed_in": "r²SCAN", "starting_structure": "a calculated one from the Open Quantum Materials Database"}, "values": {"refractive_index_at_long_wavelengths": 1.67, "electronic_permittivity": 2.8, "refractive_index_at_589_nm": 1.69, "refractive_index_at_589_nm_by_polarisation": {"at 29° from c": 1.68, "along b": 1.69, "at 43° from a": 1.7}, "birefringence_at_long_wavelengths": 0.024, "birefringence_at_589_nm": 0.024, "abbe_number": 65, "onset_of_direct_absorption_at_1_per_μm_eV": 5.67, "onset_above_band_gap_eV": 0.17, "onset_of_direct_absorption_at_10_per_μm_eV": 7.06, "direct_absorption_at_589_nm_per_μm": 0, "efficiency_of_an_ideal_solar_cell_0.5_μm_thick_by_direct_absorption_percent": 0.0}, "ground_state": {"method": "r²SCAN", "program": "dft", "energy_above_hull_meV_per_atom": 6, "magnetic_order": "none"}, "notes_on_the_results": {"notes": ["Every transition is moved up by 1.13 eV, which makes the least direct gap 5.52 eV, as in HSE06. The band gap in HSE06 is 5.49 eV, and without phonons nothing is absorbed between the two.", "The transition across r²SCAN's least direct gap, at Γ, is allowed: its Kane energy 2|p|²/m is 1.01 eV, as a mean over polarisations.", "Some polarisation reaches 1 per μm at 5.54 eV, and at 5.97 eV all of them do, a spread of 0.44 eV. The first polarisation lies along c and the last along b, 90° apart.", "Up to 13 eV, the mean ε₂, smoothed by 0.1 eV, has peaks of 1.3 at 8.0 eV and 3.4 at 10.8 eV.", "The onsets share the error of HSE06's gap. In our tests on crystals other than halides to which it gave 4 to 6 eV, HSE06 missed 14 measured band gaps by 0.4 eV on average, nearly always too narrow, and 28 edges of absorption by as much, either way."]}, "run_times": {"this_property": ["HSE06 single point with band energies (20 atoms, 24 k-points, bands at 5 k-points): 21 s on 16 vCPUs (Intel Xeon).", "r²SCAN single point with independent-particle optics (20 atoms, 75 k-points, 122 bands, k·p interpolation between the k-points): 88 s on 4 vCPUs (Intel Xeon).", "r²SCAN single point with independent-particle optics (20 atoms, 75 k-points, 1 k-point for the optics, 34 empty bands): 21 s on 4 vCPUs (Intel Xeon).", "Together these used 13 vCPU-minutes."]}}